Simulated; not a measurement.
{"formula": "V4Rh5Cu", "space_group": "P4/mmm", "property": "electric field gradients and quadrupole couplings", "method": {"name": "r²SCAN", "program": "dft", "known_error": "In our tests on 74 crystals, none a known magnet or with a U, 83 quadrupole couplings lay typically 10% from the measured ones, but small ones can be far off, and in four salts with nearly degenerate d orbitals Fe's Mössbauer splittings were mostly 1.6 to 3 times too large."}, "notes": ["The gradients are for atoms at rest. Vzz is the tensor's principal value of largest size. A coupling is the size of eQVzz/h, for the isotope's tabulated quadrupole moment Q (Stone, IAEA, INDC(NDS)-0833, 2021). A site's number counts its element's sites in the structure's order.", "The gradients are those of the magnetic state, whose order, uneven filling of the orbitals or slight distortion can give a site a gradient or an asymmetry that the structure's symmetry forbids. Where it makes a site's atoms differ, the largest is given. An NQR line leaves out the hyperfine field of that order, which would split it.", "The remaining notes are on the crystal's structure and ground state.", "r²SCAN can give a metal moments that are too large, or that the real one lacks, and can choose the wrong order."], "caution": "Some of these results are doubtful; see the notes after them.", "values": {"sites": {"V1": {"Vzz_1e21_V_per_m2": 0.83, "asymmetry": 0.3, "isotope": "51V", "quadrupole_coupling_size_MHz": 1.05, "highest_NQR_line_MHz": 0.222}, "V2": {"Vzz_1e21_V_per_m2": 0.75, "asymmetry": 0.37, "isotope": "51V", "quadrupole_coupling_size_MHz": 0.948, "highest_NQR_line_MHz": 0.2}, "Rh1": {"Vzz_1e21_V_per_m2": 2.86, "asymmetry": 0.09}, "Rh2": {"Vzz_1e21_V_per_m2": 4.24, "asymmetry": 0.09}, "Rh3": {"Vzz_1e21_V_per_m2": 5.36, "asymmetry": 0.04}, "Cu": {"Vzz_1e21_V_per_m2": 0.54, "asymmetry": 0.01, "Vzz_axis": "along c", "isotope": "63Cu", "quadrupole_coupling_size_MHz": 2.88, "highest_NQR_line_MHz": 1.44}}}, "structure": {"cell": {"a": 2.753, "c": 17.665}, "sites": [["V", "2g", 0, 0, 0.1016], ["V", "2g", 0, 0, 0.3055], ["Rh", "1c", 0.5, 0.5, 0], ["Rh", "2h", 0.5, 0.5, 0.2027], ["Rh", "2h", 0.5, 0.5, 0.3994], ["Cu", "1b", 0, 0, 0.5]], "relaxed_in": "r²SCAN", "starting_structure": "a calculated one from the Alexandria database"}, "ground_state": {"method": "r²SCAN", "program": "dft", "energy_above_hull_meV_per_atom": 58, "magnetic_order": "antiferromagnetic", "kind_of_order_is_decided_in_this_method": false}, "notes_on_the_results": {"notes": ["At Cu, a coarser mesh of k-points changes the gradient by 21%.", "By Löwdin's projections, Cu's d orbitals hold 9.73 electrons, and dxy + dx²−y² − (dxz + dyz)/2 − dz² is +0.02, with z along the axis of Vzz. These counts move charge from anions to cations, so they compare only between sites with like neighbours, and to about 0.03 electron. A positive imbalance makes Vzz more positive, but uneven p orbitals, which aren't counted, often outweigh it.", "At V1, V2, Rh1, Rh2 and Rh3, a coarser mesh of k-points may change the gradient by up to a quarter, or by 0.04 × 10²¹ V/m² where it is small.", "The remaining notes are on the crystal's structure and ground state.", "The magnetic order is undecided, since the lowest states are too close to rank with confidence.", "In its magnetic order, a distortion shifts atoms by up to 0.02 Å, which is averaged out in the structure that is given."]}, "run_times": {"this_property": ["r²SCAN single point with electric field gradients, 2 runs (40 atoms, spin-polarised): 1.8 min (108 k-points) and 3.7 min (200 k-points) on 16 vCPUs (AMD EPYC).", "r²SCAN single point (40 atoms, 200 k-points, spin-polarised): 3.1 min on 16 vCPUs (AMD EPYC).", "Together these used 2.3 vCPU-hours."]}}